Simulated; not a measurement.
{"formula": "HfSnS4", "space_group": "P2/m", "property": "dielectric response", "method": {"name": "r²SCAN perturbation theory for the field, and r²SCAN+rVV10 finite displacements for the vibrations, at 0 K", "program": "dft"}, "notes": ["In our tests on crystals that have gaps under 1.5 eV and no Pb or Bi, the electronic permittivity was up to 40% off.", "The indices and the reflectance, at normal incidence, hold well below the gap and above the vibrations, and the polarisability is by Clausius and Mossotti's relation. A single permittivity is a mean over directions, and the single index and the reflectance follow from the mean electronic permittivity. The principal indices are listed lowest first, and the birefringence is their spread.", "Tensors have x along a and y in the plane of a and b, and a Born tensor is that of the atom at its site's listed position, with a row for each direction of the field. An element's sites are numbered in the structure's order.", "The listed frequencies are harmonic, at Γ and transverse, with each degenerate set given once. Stability away from Γ wasn't calculated.", "The values leave out spin–orbit coupling."], "caution": "Some of these results are doubtful; see the notes after them.", "values": {"static_permittivity": 23.9, "electronic_permittivity": 7.51, "ionic_permittivity": 16.4, "refractive_index": 2.74, "principal_refractive_indices": [2.211, 2.961, 2.977], "birefringence": 0.767, "reflectance_below_the_gap": 0.216, "electronic_polarisability_Å3_per_formula_unit": 22.5, "static_permittivity_tensor": [[32.3, 0, -0.12], [0, 33.9, 0], [-0.12, 0, 5.44]], "electronic_permittivity_tensor": [[8.85, 0, 0.21], [0, 8.77, 0], [0.21, 0, 4.9]], "born_charges_e": [{"site": "Hf", "mean": 5.1, "tensor": [[6.24, 0, -0.12], [0, 7.08, 0], [0.17, 0, 1.98]]}, {"site": "Sn", "mean": 3.98, "tensor": [[5.63, 0, -0.42], [0, 4.73, 0], [-0.09, 0, 1.58]]}, {"site": "S1", "mean": -2.02, "tensor": [[-2.99, 0, 0.37], [0, -2.38, 0], [0.08, 0, -0.68]]}, {"site": "S2", "mean": -2.52, "tensor": [[-2.95, 0, -0.1], [0, -3.52, 0], [-0.12, 0, -1.1]]}], "infrared_active_frequencies_cm-1": [48, 61, 123, 161, 174, 244, 266, 306, 329], "permittivity_that_each_adds": [0.33, 2.68, 0.88, 6.52, 5.43, 0.28, 0.1, 0.05, 0.12], "other_optical_frequencies_cm-1": [204, 211, 252, 271, 305, 334], "highest_polar_longitudinal_frequency_cm-1": 342}, "structure": {"cell": {"a": 6.377, "b": 3.636, "c": 5.933, "beta": 91.24}, "sites": [["Hf", "1a", 0, 0, 0], ["Sn", "1e", 0.5, 0.5, 0], ["S", "2m", 0.3311, 0, 0.7555], ["S", "2n", 0.1645, 0.5, 0.2454]], "relaxed_in": "r²SCAN+rVV10", "starting_structure": "a calculated one from the Alexandria database"}, "ground_state": {"method": "r²SCAN+rVV10", "program": "dft", "energy_above_hull_meV_per_atom": 60, "magnetic_order": "none"}, "notes_on_the_results": {"notes": ["Light that passes straight through the layers has indices of 2.961 and 2.974, which differ by 0.013. The least direct gap is only 1.10 eV in r²SCAN+rVV10, whose gaps are usually too narrow, so the electronic permittivity and the figures that grow with it may be too large. In our tests r²SCAN's ε∞ was 7% above measurement in GaAs, but 29% in Cu₂O, whose band edge has d states.", "For a field straight across the layers the static permittivity is 5.44. Of the 16.4 that the ions add to the mean permittivity, 6.52 comes from the vibration at 161 cm⁻¹ (kinetic energy 66% S and 30% Sn), 5.43 from that at 174 cm⁻¹ (77% S and 15% Sn) and 2.68 from that at 61 cm⁻¹ (49% Hf, 38% Sn and 13% S). The lowest vibration that adds 0.1 or more is at 48 cm⁻¹ (49% Sn and 42% Hf), and adds 0.33. The polar vibrations' mean frequency, weighted by what each adds and taken over inverse squares, is 110 cm⁻¹.", "The lowest optical vibration's kinetic energy is 49% Sn and 42% Hf, and the highest one's 100% S.", "The structure's symmetry forbids piezoelectricity.", "The remaining notes are on the crystal's structure and ground state.", "In r²SCAN+rVV10, a gap as narrow as this crystal's is often half the real one, or less."], "on_the_method": {"known_error": "In our tests against measurements, in r²SCAN, electronic permittivities over 5, in transition metals' compounds, were typically 16% too high (12 crystals), and static ones from 20 to 40 were 16% off (20, mostly measured at room temperature)."}}, "run_times": {"this_property": ["r²SCAN+rVV10 finite-difference Γ-point phonons with their ground state (6 atoms, 168 k-points): 68 s on 16 vCPUs (Intel Xeon).", "r²SCAN DFPT permittivity and Born charges with their ground state (6 atoms, 168 k-points, further k-points of its own for the field's response): 31 s on 16 vCPUs (AMD EPYC).", "Together these used 26 vCPU-minutes."]}}